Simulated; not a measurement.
{"formula": "Ca2MgPd4Sb3", "space_group": "P-4m2", "property": "plasma frequency and Fermi velocity", "method": {"name": "r²SCAN", "program": "The DFT code and BoltzTraP2 26.3.1", "known_error": "In our tests on 28 metals, its plasma frequencies missed the measured ones by 13% in the median and were mostly too high, most of all in the magnets Fe and FeSn, at 1.7 and 2.6 times the measured."}, "notes": ["BoltzTraP2 interpolated the bands from 594 irreducible k-points. The sums over the Fermi surface are at 300 K, without spin–orbit coupling. The plasma frequency is Drude's, unscreened. All electrons are taken to have one mean free path λ, which isn't calculated. Correlations that make electrons heavier are left out."], "values": {"plasma_frequency_eV": 4.11, "rms_fermi_velocity_1e5_m_per_s": 5.81, "resistivity_times_mean_free_path_1e-16_ohm_m2": 17.5, "lowest_plasma_frequency_eV": 3.94, "highest_plasma_frequency_eV": 4.2, "resistivity_times_mean_free_path_along_best_axis_1e-16_ohm_m2": 16.1, "resistivity_times_mean_free_path_along_worst_axis_1e-16_ohm_m2": 21.2}, "structure": {"cell": {"a": 4.429, "c": 11.118}, "sites": [["Ca", "2g", 0, 0.5, 0.2634], ["Mg", "1a", 0, 0, 0], ["Pd", "1c", 0.5, 0.5, 0.5], ["Pd", "1d", 0, 0, 0.5], ["Pd", "2g", 0, 0.5, 0.8656], ["Sb", "1b", 0.5, 0.5, 0], ["Sb", "2g", 0, 0.5, 0.6342]], "relaxed_in": "r²SCAN", "starting_structure": "a calculated one from the Alexandria database"}, "ground_state": {"method": "r²SCAN", "program": "dft", "energy_above_hull_meV_per_atom": 46, "magnetic_order": "none"}, "notes_on_the_results": {"notes": ["The plasma frequency is 4.20 eV in the ab plane and 3.94 along c, with a root mean square of 4.11. On their own k-mesh, these sums have 0.42 states per eV and atom at the Fermi level.", "The resistivity times λ is 16.1 × 10⁻¹⁶ Ω m² in the ab plane and 21.2 along c, with a harmonic mean of 17.5."]}, "run_times": {"this_property": ["r²SCAN single point with band energies (10 atoms, 196 k-points, bands at 50 k-points): 18 s on 4 vCPUs (AMD EPYC).", "r²SCAN single point with band energies, 6 runs (10 atoms, 196 k-points): from 13 s (bands at 105 k-points) to 64 s (bands at 320 k-points) on 16 vCPUs (Intel Xeon), summing to 3.6 min.", "BoltzTraP2, band interpolation and Boltzmann transport, 4 runs (10 atoms, 7 bands): from 5 s (50 irreducible k-points) to 8 s (594 irreducible k-points) on 4 vCPUs (Intel Xeon), summing to 24 s.", "Together these used 60 vCPU-minutes."]}}